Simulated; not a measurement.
{"formula": "KEuSiS4", "space_group": "P2_1/m", "property": "magnetic ordering temperature, exchange couplings and magnons", "method": {"name": "r²SCAN+U (U = 5.4 eV on Eu) linear response, with a classical Monte Carlo", "program": "The DFT code and UppASD 6.0.2", "known_error": "Our tests had too few crystals with such spins to give its error."}, "notes": ["These values belong to the calculated collinear order, which may well not be the real one, and another order would have others.", "The spins are turned slightly, with all the electrons free to relax, and the energy is mapped on E = −Σ J e·e over pairs of unit vectors, so a positive J favours parallel spins.", "The response is on a k-mesh of 288 points, with 152 empty bands and a smearing of 0.1 eV.", "The Curie–Weiss temperature is much rougher than an ordering temperature, and can have the wrong sign where couplings compete.", "The remaining notes are on the crystal's structure and ground state.", "r²SCAN can make the volume of a compound of divalent Eu 5% too small. It also binds trivalent Eu too weakly, by about 0.6 eV for each Eu atom beyond its usual error, in our test against measurement.", "r²SCAN can choose the wrong magnetic order in a metal."], "caution": "Some of these results are doubtful; see the notes after them.", "structure": {"cell": {"a": 6.616, "b": 6.445, "c": 8.693, "beta": 107.23}, "sites": [["K", "2e", 0.2272, 0.25, 0.4363], ["Eu", "2e", 0.2641, 0.25, 0.9451], ["Si", "2e", 0.7223, 0.25, 0.8196], ["S", "2e", 0.9052, 0.25, 0.0653], ["S", "2e", 0.9107, 0.25, 0.6633], ["S", "4f", 0.5051, 0.5021, 0.7783]], "relaxed_in": "r²SCAN", "starting_structure": "a calculated one from the Open Quantum Materials Database"}, "values": {"curie_temperature_K": null}, "ground_state": {"method": "r²SCAN", "program": "dft", "energy_above_hull_meV_per_atom": 11, "magnetic_order": "ferromagnetic", "kind_of_order_is_decided_in_this_method": false}, "notes_on_the_results": {"notes": ["None of the figures below is given as a value, since its Eu has the moment of the trivalent ion, whose real orbital moment cancels its spin, so that the real crystal may lack the model's spins on Eu.", "In this calculation it is a metal. Its spins are Eu 6.04 μB, with what they induce around them.", "The chief couplings in meV, each with the first atom's number of such neighbours: Eu–Eu +1.65 (2 at 4.39 Å), −0.11 (2 at 5.05 Å), −0.70 (2 at 6.44 Å), +0.23 (2 at 6.62 Å), +0.02 (6 at 9.24 Å).", "All of one atom's couplings add up to: Eu +2.27 meV. The model fades them out between 7 and 14 Å, and each sum is of the faded ones, though the chief couplings are given whole.", "Cooled in UppASD, the model ends in a spiral with a period of about 21 Å, 0.23 meV per spin below this order. That gain is 17.1% of the cooled state's energy. In that state the Eu–Eu pairs at 4.39 Å that are parallel in this order have a mean cosine of +0.59, and the Eu–Eu pairs at 6.44 Å that are parallel in this order have a mean cosine of −0.31.", "In a classical Monte Carlo (UppASD) the cooled state orders at 2.9 K, against 11 K in mean field. That state isn't the collinear order that was calculated. Couplings from small turns may not hold so far from the calculated order, so they suggest only that turning some spins would lower it. The Curie–Weiss temperature is +8.8 K.", "The remaining notes are on the crystal's structure and ground state.", "The crystal lies 11 meV per atom above another structure of this formula, a measured one (COD 4319634) in space group P2_1.", "Its Eu has a moment of about 6 μB, which marks it as trivalent, or nearly so. The real trivalent ion has no moment in its ground state, since its orbital moment, which is left out here, cancels its spin. r²SCAN also puts its one empty majority-spin 4f level at or just above the Fermi level, which closes any real gap or makes it far too narrow.", "The magnetic order is undecided, since the lowest states are too close to rank with confidence.", "r²SCAN puts europium's filled 4f states too high, which often closes a gap, and then makes its magnetic order unreliable. In that functional the crystal's electrons nearly fill whole bands, so the real one may well be a semiconductor."]}, "run_times": {"this_property": ["r²SCAN+U single point (14 atoms, 48 k-points, spin-polarised, light settings): 31 s on 4 vCPUs (AMD EPYC).", "r²SCAN+U single point with exchange couplings (14 atoms, 288 k-points, spin-polarised): 23 min on 16 vCPUs (AMD EPYC).", "UppASD, classical Heisenberg Monte Carlo temperature scan with the model's ground state (2 spins and 64 couplings per cell, supercells of some thousands of spins): 19 s on 16 vCPUs (Intel Xeon).", "Together these used 6.3 vCPU-hours."]}}